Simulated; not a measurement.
{"formula": "AlAs", "space_group": "F-43m", "property": "point defect", "of": {"defect": "Si on Al's site"}, "method": {"name": "r²SCAN supercell at one k-point, searched from several starting structures in PBEsol, corrected for its size, and set against HSE06's band edges, with the energies of the states that are stable or nearly so from a larger supercell of 128 atoms", "program": "VASP 6.6.1, with our DFT code for the band edges and the permittivity, and pydefect 0.10.1 for the correction", "known_error": "Twenty donors' levels were 0.15 eV from measured ones on average, but the seven deeper than 0.1 eV were 0.4 off and the worst 1.4; formation energies were 0.5 eV off for Schottky and Frenkel pairs, nearly all in halides, and a like calculation of neutral oxygen vacancies was 0.8 eV off; those tests had no larger supercell."}, "notes": ["Only the nearest neighbours are listed, so longer bonds may be left out.", "The remaining notes are on the crystal's structure and ground state.", "The gap in r²SCAN is typically 20 to 30% too narrow, by our tests."], "caution": "Some of these results are doubtful; see the notes after them.", "values": {"host_band_gap_eV": 2.09, "stable_charges": [1, 0], "further_charges_may_be_stable": true, "transition_levels": [{"charges": "+1/0", "above_valence_band_eV": null, "below_conduction_band_eV": null}], "formation_energy_with_fermi_level_at_valence_band_top_eV": {"+1": -0.72, "0": null, "-1": 3.56}, "formation_energy_with_fermi_level_in_mid_gap_eV": 0.33, "growth_for_these_energies": {"favours_the_defect": "most", "chemical_potentials_from_elements_at_0_K_eV": {"Si": -0.16, "Al": -1.16}, "in_equilibrium_with": ["solid SiAs (structure by analogy)"]}, "unpaired_electrons": {"+1": 0, "0": 1}}, "structure": {"cell": {"a": 5.678}, "sites": [["Al", "4a", 0, 0, 0], ["As", "4c", 0.25, 0.25, 0.25]], "relaxed_in": "r²SCAN", "starting_structure": "a measured one from the Crystallography Open Database"}, "ground_state": {"method": "r²SCAN", "program": "our DFT code", "energy_above_hull_meV_per_atom": 0, "magnetic_order": "none"}, "notes_on_the_results": {"notes": ["Charges from +1 to −3 were calculated, in a supercell of 54 atoms whose images lie 12.0 Å apart. There, at one mean-value k-point, away from Γ, VASP relaxed 15 defect structures with PBEsol, and then, with r²SCAN, the best at each charge that the defect held. A relaxation stops, often at its first step in the second functional, once it is predicted to gain under 4 meV more in the first or 8 meV in the second, and that gain is counted. One that runs out of steps may have up to 50 meV left. The size correction (after Kumagai and Oba) uses a static permittivity of 10.2.", "Aligned by the mean electrostatic potential, HSE06's valence-band top lies 0.24 eV below r²SCAN's, and its conduction-band bottom 0.05 eV above r²SCAN's, whose gap is 1.81 eV with the supercell's settings. Unless it is said below, a deep level stays put while those edges move, so its depth changes by that edge's shift.", "With r²SCAN, VASP also relaxed the states that are stable or nearly so in a larger supercell, of 128 atoms whose images lie 16.1 Å apart, and corrected them likewise. That changed their energies by −0.03 eV at +1, +0.05 eV at 0, +0.09 eV at 0 with the electron trapped and −0.01 eV at −1. The results include those changes, while the structures, the relaxation that follows a capture and any other state's energy are the first cell's. Counting from the valence-band top, the first cell alone gave (+1/0) at 1.82 eV. Not all of that is settled. A still larger cell might move (+1/0) by up to as much again, either way.", "It isn't known whether the defect can turn negative.", "At a charge of +1, it has 4 As at 2.41 Å, where Al had 4 As at 2.46 Å. At a charge of 0 the defect has the localised electron. 31% of its orbital is on one Si, with 40% in all on three As nearby. The Si's 4 bonds to As, of 2.41 Å, lengthen by 0.05 Å.", "At a charge of −1 it or the atoms near it can rearrange, but the best such structure that was found misses being stable by 0.25 eV where it comes nearest: it has 3 As at 2.42 Å, where Al had 4 As at 2.46 Å, and lies 1.4 Å off the site.", "The following capture's numbers are only for information, and aren't settled, since the energy of one of its two charges isn't. At a charge of 0 the defect can capture a hole from the valence-band top, which frees 1.94 eV. The atoms then move, by 2.4 amu^½ Å in mass-weighted distance, and give 0.27 eV to phonons, so the emission peaks at 1.66 eV. Of that relaxation, 0.04 eV is the correction for the cell's size, mostly for the ions' polarisation beyond it. The motion and its forces are only those within the cell. By the forces that set off that motion, the phonons' mean energy is 33 meV, and so the Huang–Rhys factor is 8.3. That makes the band 0.22 eV wide at half its height in the cold, and 0.30 eV at 300 K. The two states' parabolas cross 2.5 eV up, which is the classical barrier to capture without light. Any error in HSE06's gap passes into these energies.", "At a charge of 0 the electron is loosely trapped. In our tests such ones came out up to 1.1 eV deeper than in HSE06, so that charge's energy and levels aren't settled.", "These numbers aren't settled, and are only for information. With the Fermi level at the valence-band top, the formation energy came out at 1.22 eV at a charge of 0. A localised carrier's energy is from an orbital of the distorted cell without it, and moves with its band edge from r²SCAN to HSE06. Counted from the valence-band top, the runs put the level (+1/0) at 1.94 eV.", "With the Fermi level less than 0.72 eV above the valence-band top its energy is below zero, so it would form until it had pushed the Fermi level back."]}, "run_times": {"this_property": ["Our DFT code, r²SCAN single point (2 atoms, 6×6×6 k-mesh): 4 s on 4 vCPUs (AMD EPYC).", "Our DFT code, HSE06 single point with band energies (2 atoms, 6×6×6 k-mesh, bands at 1 k-point): 5 s on 16 vCPUs (AMD EPYC).", "Our DFT code, r²SCAN single point with band energies (2 atoms, 7×7×7 k-mesh, bands at 4 k-points): 5 s on 4 vCPUs (AMD EPYC).", "Our DFT code, r²SCAN DFPT Γ-point phonons, permittivity and Born charges with their ground state (2 atoms, 7×7×7 k-mesh, 7×7×7 k-mesh for the density and further k-points of its own for the field's response): 6 s on 4 vCPUs (AMD EPYC).", "pydefect, finite-size charge corrections, 23 runs: 2 to 3 s each on 4 vCPUs (Intel Xeon), summing to 49 s.", "Its runs, timed or not, include those on the perfect crystal, and any on an element, but not those behind its hull of competing phases."]}}